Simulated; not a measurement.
{"formula": "TlNiUS3", "space_group": "Cmcm", "property": "electric field gradients and quadrupole couplings", "method": {"name": "r²SCAN", "program": "our DFT code", "known_error": "In our tests on 74 crystals, none a known magnet or with a U, 83 quadrupole couplings lay typically 10% from the measured ones, but small ones can be far off, and in four salts with nearly degenerate d orbitals Fe's Mössbauer splittings were mostly 1.6 to 3 times too large."}, "notes": ["The gradients are for atoms at rest. Vzz is the tensor's principal value of largest size. A coupling is the size of eQVzz/h, for the isotope's tabulated quadrupole moment Q (Stone, IAEA, INDC(NDS)-0833, 2021). A site's number counts its element's sites in the structure's order.", "Spin–orbit coupling is left out, which can move the gradients at and beside Tl and U. In our tests it moved some heavy elements' by next to nothing, and Bi's in Bi₂Se₃ by over half.", "The gradient at Ni is less sure than the known error says. In our repeats of gradients over 0.3 × 10²¹ V/m² that passed our other checks, our DFT code's and VASP's sizes differed by over a quarter at 17 of 48 sites of Ni and 12 of 44 of Ir, against 4% of all others.", "We haven't compared a gradient at Tl with measurement, so the known error doesn't cover it.", "The gradients are those of the magnetic state, whose order, uneven filling of the orbitals or slight distortion can give a site a gradient or an asymmetry that the structure's symmetry forbids. Where it makes a site's atoms differ, the largest is given. An NQR line leaves out the hyperfine field of that order, which would split it.", "The remaining notes are on the crystal's structure and ground state.", "A partly filled 5f shell has several states in r²SCAN, and a calculation can end in one that is up to 0.1 eV per atom above the lowest, with another gap and another ranking of the magnetic orders.", "The ground state's moments on uranium are the spins alone, without the orbital moments that spin–orbit coupling brings. The real moments on uranium, and their order, may be quite different, or they may vanish.", "r²SCAN puts the filled 5f levels of uranium too high and the empty ones too low, which can close a gap, and then makes its magnetic order unreliable.", "Without a U, r²SCAN can turn an insulating sulfide or selenide with moments into a metal, as r²SCAN did GaV₄S₈ in our tests, though most such metals had no gap in HSE06 either.", "r²SCAN can give a metal moments that are too large, or that the real one lacks, and can choose the wrong order."], "caution": "Some of these results are doubtful; see the notes after them.", "values": {"sites": {"Tl": {"Vzz_1e21_V_per_m2": 2.54, "asymmetry": 0.88}, "Ni": {"Vzz_1e21_V_per_m2": -4.63, "asymmetry": 0.65, "isotope": "61Ni", "quadrupole_coupling_size_MHz": 18.1, "highest_NQR_line_MHz": 9.68}, "U": {"Vzz_1e21_V_per_m2": null}, "S1": {"Vzz_1e21_V_per_m2": -5.68, "asymmetry": 0.66, "Vzz_axis": "along c", "isotope": "33S", "quadrupole_coupling_size_MHz": 9.52, "highest_NQR_line_MHz": 5.09}, "S2": {"Vzz_1e21_V_per_m2": 4.6, "asymmetry": 0.32, "Vzz_axis": "at 13° to its shortest bond (to Ni)", "isotope": "33S", "quadrupole_coupling_size_MHz": 7.73, "highest_NQR_line_MHz": 3.93}}}, "structure": {"cell": {"a": 3.88, "b": 14.087, "c": 10.229}, "sites": [["Tl", "4c", 0, 0.2541, 0.25], ["Ni", "4c", 0, 0.5319, 0.25], ["U", "4a", 0, 0, 0], ["S", "4c", 0, 0.9458, 0.25], ["S", "8f", 0, 0.3773, 0.5673]], "relaxed_in": "r²SCAN", "starting_structure": "a calculated one from the Open Quantum Materials Database"}, "ground_state": {"method": "r²SCAN", "program": "our DFT code", "energy_above_hull_meV_per_atom": 0, "magnetic_order": "ferrimagnetic", "kind_of_order_is_decided_in_this_method": false}, "notes_on_the_results": {"notes": ["In 10²¹ V/m², Vzz comes out as +12.1 (asymmetry 0.11) at U. That isn't given as a value, since the f shell may be partly filled, and this calculation can't be relied on for which of its orbitals are filled.", "By Löwdin's projections, S1's p orbital along the axis of Vzz holds 1.52 electrons, and the two across it 1.51 each on average; S2's p orbital along the axis of Vzz holds 1.50 electrons, and the two across it 1.52 each on average. These counts move charge from anions to cations, so they compare only between sites with like neighbours, and to about 0.03 electron. In our tests an imbalance of under 0.2 electron followed the gradient poorly.", "At Tl and Ni, a coarser mesh of k-points may change the gradient by up to a quarter, or by 0.04 × 10²¹ V/m² where it is small.", "Where the asymmetry is near 1, Vzz's sign and axis say little.", "The remaining notes are on the crystal's structure and ground state.", "The magnetic order is undecided, since the lowest states are too close to rank with confidence."]}, "run_times": {"this_property": ["Our DFT code, r²SCAN single point with electric field gradients, 2 runs (12 atoms, spin-polarised): 84 s (800 k-points) and 2.1 min (432 k-points) on 16 vCPUs.", "Our DFT code, r²SCAN single point (12 atoms, 432 k-points, spin-polarised): 1.8 min on 16 vCPUs (Intel Xeon).", "Together these used 84 vCPU-minutes."]}}